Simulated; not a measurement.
{"formula": "YbRhIn4", "space_group": "Pmma", "property": "electric field gradients and quadrupole couplings", "method": {"name": "r²SCAN", "program": "dft", "known_error": "In our tests on 74 crystals, 83 quadrupole couplings of various elements lay typically 10% from the measured ones, and within 25% four times in five, though small ones can be far off."}, "notes": ["The gradients are for atoms at rest. Vzz is the tensor's principal value of largest size. A coupling is the size of eQVzz/h, for the isotope's tabulated quadrupole moment Q (Stone, IAEA, INDC(NDS)-0833, 2021). A site's number counts its element's sites in the structure's order.", "Spin–orbit coupling is left out, which can move the gradients at and beside Yb and In. In our tests it moved some heavy elements' by next to nothing, and Bi's in Bi₂Se₃ by over half.", "The remaining notes are on the crystal's structure and ground state.", "r²SCAN binds trivalent Yb too weakly, by about 0.6 eV for each Yb atom beyond its usual error, and divalent YbCl₂ by 0.4, in our tests against measurement. It also puts Yb's filled 4f levels too high, which narrows the gap of a compound of divalent Yb or closes it."], "caution": "Some of these results are doubtful; see the notes after them.", "values": {"sites": {"Yb": {"Vzz_1e21_V_per_m2": null}, "Rh": {"Vzz_1e21_V_per_m2": 0.81, "asymmetry": 0.08}, "In1": {"Vzz_1e21_V_per_m2": -23.0, "asymmetry": 0.15, "Vzz_axis": "towards a neighbouring Rh", "isotope": "115In", "quadrupole_coupling_size_MHz": 429, "highest_NQR_line_MHz": 71.3}, "In2": {"Vzz_1e21_V_per_m2": 5.37, "asymmetry": 0.41, "Vzz_axis": "along a", "isotope": "115In", "quadrupole_coupling_size_MHz": 100, "highest_NQR_line_MHz": 16.5}, "In3": {"Vzz_1e21_V_per_m2": 8.64, "asymmetry": 0.44, "Vzz_axis": "at 88° to its shortest bond (to Rh)", "isotope": "115In", "quadrupole_coupling_size_MHz": 161, "highest_NQR_line_MHz": 26.4}}}, "structure": {"cell": {"a": 8.622, "b": 4.255, "c": 7.408}, "sites": [["Yb", "2e", 0.25, 0, 0.3978], ["Rh", "2e", 0.25, 0, 0.803], ["In", "2a", 0, 0, 0], ["In", "2f", 0.25, 0.5, 0.0677], ["In", "4j", 0.0638, 0.5, 0.6843]], "relaxed_in": "r²SCAN", "starting_structure": "a calculated one from the Materials Project"}, "ground_state": {"method": "r²SCAN", "program": "dft", "energy_above_hull_meV_per_atom": 26, "magnetic_order": "none"}, "notes_on_the_results": {"notes": ["In 10²¹ V/m², Vzz comes out as −10.4 (asymmetry 0.75) at Yb. That isn't given as a value, since the f shell may be partly filled, and this calculation can't be relied on for which of its orbitals are filled.", "By Löwdin's projections, In1's p orbital along the axis of Vzz holds 0.78 electrons, and the two across it 0.60 each on average; In2's p orbital along the axis of Vzz holds 0.64 electrons, and the two across it 0.72 each on average; In3's p orbital along the axis of Vzz holds 0.64 electrons, and the two across it 0.72 each on average. These counts move charge from anions to cations, so they compare only between sites with like neighbours, and to about 0.03 electron. In our tests an imbalance of under 0.2 electron followed the gradient poorly.", "At Rh, a coarser mesh of k-points may change the gradient by up to a quarter, or by 0.04 × 10²¹ V/m² where it is small.", "The remaining notes are on the crystal's structure and ground state.", "Spin–orbit coupling takes the ground state's density of states at the Fermi level from 0.40 to 1.76 per eV per atom. So large a change may come from a sharp peak, and is then unreliable."]}, "run_times": {"this_property": ["r²SCAN single point with electric field gradients (12 atoms, 720 k-points): 69 s on 16 vCPUs (AMD EPYC).", "r²SCAN single point with electric field gradients (12 atoms, 320 k-points): 63 s on 4 vCPUs (AMD EPYC).", "r²SCAN single point (12 atoms, 320 k-points): 90 s on 4 vCPUs (AMD EPYC).", "Together these used 29 vCPU-minutes."]}}